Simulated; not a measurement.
{"formula": "La4SnSiTe2", "space_group": "P2/m", "property": "electric field gradients and quadrupole couplings", "method": {"name": "r²SCAN+rVV10", "program": "dft", "known_error": "In our tests on 74 crystals, 83 quadrupole couplings of various elements lay typically 10% from the measured ones, and within 25% four times in five, though small ones can be far off."}, "notes": ["The gradients are for atoms at rest. Vzz is the tensor's principal value of largest size. A coupling is the size of eQVzz/h, for the isotope's tabulated quadrupole moment Q (Stone, IAEA, INDC(NDS)-0833, 2021). A site's number counts its element's sites in the structure's order.", "Spin–orbit coupling is left out, which can move the gradients at and beside Sn and Te. In our tests it moved some heavy elements' by next to nothing, and Bi's in Bi₂Se₃ by over half."], "caution": "Some of these results are doubtful; see the notes after them.", "structure": {"cell": {"a": 7.903, "b": 4.533, "c": 7.97, "beta": 109.13}, "sites": [["La", "2m", 0.2652, 0, 0.7721], ["La", "2n", 0.2535, 0.5, 0.2345], ["Sn", "1a", 0, 0, 0], ["Si", "1e", 0.5, 0.5, 0], ["Te", "1f", 0, 0.5, 0.5], ["Te", "1g", 0.5, 0, 0.5]], "relaxed_in": "r²SCAN+rVV10", "starting_structure": "a calculated one from the Alexandria database"}, "values": {"sites": {"La1": {"Vzz_1e21_V_per_m2": 0.3, "asymmetry": 0.42, "Vzz_axis": "at 55° to its shortest bond (to Si)", "isotope": "139La", "quadrupole_coupling_size_MHz": 1.51, "highest_NQR_line_MHz": 0.317}, "La2": {"Vzz_1e21_V_per_m2": 0.22, "asymmetry": 0.59, "Vzz_axis": "along its bonds to Si and Te", "isotope": "139La", "quadrupole_coupling_size_MHz": 1.11, "highest_NQR_line_MHz": 0.229}, "Sn": {"Vzz_1e21_V_per_m2": 2.32, "asymmetry": 0.92}, "Si": {"Vzz_1e21_V_per_m2": 0.39, "asymmetry": 0.78}, "Te1": {"Vzz_1e21_V_per_m2": 2.69, "asymmetry": 0.9}, "Te2": {"Vzz_1e21_V_per_m2": 1.98, "asymmetry": 0.98}}}, "ground_state": {"method": "r²SCAN+rVV10", "program": "dft", "energy_above_hull_meV_per_atom": 37, "magnetic_order": "none"}, "notes_on_the_results": {"notes": ["At La1, a coarser mesh of k-points changes the gradient by 7%.", "At La2, a coarser mesh of k-points changes the gradient by 12%.", "At Sn, Si, Te1 and Te2, a coarser mesh of k-points may change the gradient by up to a quarter, or by 0.04 × 10²¹ V/m² where it is small.", "Where the asymmetry is near 1, Vzz's sign and axis say little."]}, "run_times": {"this_property": ["r²SCAN+rVV10 single point with electric field gradients, 2 runs (8 atoms): 21 s (686 k-points) and 43 s (1,458 k-points) on 16 vCPUs (AMD EPYC)."]}}